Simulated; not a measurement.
{"film": "amorphous Ga–Zn oxide (Ga:Zn = 2:1)", "defect": "one H in an oxygen vacancy", "method": "Plane-wave PAW DFT in VASP 6.6.1, with the potentials In_d, Ga_d_GW, Zn, O and H, at 450 eV, in a periodic amorphous cell of about 72 metal atoms, made self-consistent at the one k-point (¼, ¼, ¼). Each run begins with a rough one in PBEsol, which in a charged cell gives a BRMIX warning, as it starts from neutral atoms. Every run is a single point at a structure that r²SCAN relaxed in our DFT code, in a cell that a learned potential had quenched. A defect's structure is a minimum from a search about one site. It needn't be the lowest there, nor its charge the stable one. The cell has one defect for about 100 O, and a uniform background cancels any charge. Its O are matched to the perfect film's by the least movement, which also names any vacant site, and a distance from the defect is from the nearest of that site and its H. r²SCAN and LAK are meta-GGAs, and HSE06 is a screened hybrid. A shift is a core electron's binding energy, as XPS sees it, less its element's mean in the perfect cell. An initial-state shift has no hole, and is that of the depth of r²SCAN's 1s level, for the metals too. A shift with the hole comes from the cost in total energy of taking an electron from one atom's O 1s, In 3d, Ga 2p or Zn 2p shell and out of the cell, while the valence electrons relax, without spin, and the atoms and the other core electrons are held. That cost less the 1s level's depth is set against its mean over eight O, or two atoms of that metal, drawn at random from the perfect cell, and the difference is added to the initial-state shift. A defect's cell is aligned with the perfect one on the levels of the half of the atoms that lie furthest from the defect. The atoms described are any hydroxyl's O, the nearest metal to any H on metal and, where electrons are trapped, the nearby metal or pair of metals whose spheres gain most s electrons in r²SCAN. Beside an H, those must also match the metals that hold the electrons in our DFT code. If that leaves no O or no metal, the most changed one is added, which is that within 4 Å whose 1s level the defect moves most, up or down. In, Ga and Zn count as bonded to O within 2.65, 2.35 and 2.5 Å, and to H within 2.45, 2.2 and 2.25, and H to O within 1.3.", "film's_making": "The film is modelled by 8 cubic, periodic and stoichiometric cells of 168 atoms, with no surface and no hydrogen of their own. A learned potential cooled each from a melt, at 10 K/ps from 1,900 to 700 K, at no pressure. r²SCAN relaxed the cells to zero pressure, though a cube keeps a shear stress of about 1 GPa, and aged them: it put a vacancy (neutral, and +2) or a proton at each O, or a hydride beside each metal atom, relaxed, undid that and relaxed again, and kept any form that was over 0.04 eV lower with no O–O or metal–metal bond. A wider search can still find lower ones. A sputtered or ALD film isn't made so, and its structure may differ.", "known_errors": "An initial-state shift can have the wrong sign beside a defect: in our first 450 or so defects, r²SCAN's hole added 0.4 to 1.0 eV at a hydroxyl, and took 0.3 to 1.0 eV from a metal with trapped electrons, 0.2 ± 0.1 from a hydride's metal and 0.1 ± 0.2 from an O beside a vacancy. Beside a charged defect that was alone, with no free carriers, the shifts would be roughly 0.2 eV higher for each positive charge and lower for each negative one, which can be 100% of them, and that isn't added. The few drawn atoms leave the zero of the shifts with a hole unsure by about 0.04 eV, or 8% of a shift of 0.5 eV. In five defects' cells, a cutoff of 600 eV or four k-points moved r²SCAN's shifts by at most 0.01 eV, or 2% of their mean size. Between gases, such shifts were within about 5% of those of PySCF with all electrons, though each metal had only two or three gases. No larger cell was tried, and no second code has repeated a film.", "lab_check": "Against hydroxyls' measured O 1s shifts in eight crystalline hydroxides and oxyhydroxides, r²SCAN's were 14% (0.16 eV) off on average, mostly too small, which passes our bar of 25%. LAK's and HSE06's were 12% off. In amorphous InGaZnO₄, ZnGa₂O₄ and ZnAl₂O₄, seven separations of O 1s from a metal's line, less the same in that metal's own oxide, were 92% (0.23 eV) off in r²SCAN, which misses that bar, though the sources themselves scatter by 0.1 to 0.3 eV. The shifts of metal–metal bonds in GaSe and InSe had the right sign and were 33% too small, but are too few for a test. No shift at a vacancy or a hydride was checked.", "series": "XPS shifts: single H atoms in oxygen vacancies in amorphous Ga–Zn oxide (Ga:Zn = 2:1)", "cell": {"name": "cell 4, site 160", "atoms_with_no_defect": "Ga48 Zn24 O96", "side_Å": 12.8, "film's_density_g/cm³": 5.08}, "charge": "+1", "hydrogen_is": "H on metal", "metals_about_the_vacant_site_in_the_perfect_film": "Ga2Zn", "atoms_within_4_Å_of_the_defect_or_described_below,_by_their_numbers_in_this_cell,_xyz_in_Å": "the vacant site: -0.10 -0.27 -0.50; H 167: 0.00 0.00 0.00; Ga 38: 0.80 -1.06 0.83; Zn 52: -2.12 -0.62 -0.36; O 149: -0.67 0.30 -2.53; O 142: -0.25 2.62 -0.61; Ga 5: 0.29 1.79 -2.22; O 101: -2.00 -1.02 1.52; O 157: 0.16 -2.77 0.58; O 110: 2.59 -0.97 0.31; O 97: 0.70 -0.89 2.69; O 122: -2.77 1.08 -0.98; Ga 15: 1.05 2.86 0.83; O 79: -2.45 -2.29 -1.23; O 158: 2.11 1.32 -2.18; O 127: 0.67 2.02 2.41; Ga 23: -2.13 2.65 -0.28; Zn 53: -1.55 -2.92 1.53; O 115: 2.76 2.31 0.51; Ga 29: -0.36 -0.28 -4.20; Ga 33: -1.53 -2.98 -2.62; Ga 0: 1.52 0.60 3.35; Ga 28: 0.78 -3.97 -0.57; Zn 64: 3.31 -1.82 -1.32; O 90: -0.56 -2.12 -3.93", "atoms": [{"line": "O 1s of atom 90", "is": "the most changed O within 4 Å", "neighbours_(and_how_many_O_each_metal_has)": "Ga at 1.84 Å (4 O), Ga at 1.84 Å (4 O), Ga at 1.87 Å (4 O)", "from_the_defect_Å": 3.92, "in_the_perfect_film": "Ga at 1.79 Å (4 O), Ga at 1.79 Å (4 O)", "moved_from_there_Å": 0.32, "initial-state_shift_in_r²SCAN_eV": 0.55, "of_which_the_change_from_the_perfect_film_eV": 1.32, "shift_with_the_hole_eV": {"r²SCAN": 0.81, "LAK": 0.82, "HSE06": 0.84}}, {"line": "Ga 2p of atom 38", "is": "the nearest metal to an H on metal", "neighbours": "O at 1.84, 1.87 and 1.87 Å; H at 1.56 Å; nearest metal Zn at 3.08 Å", "from_the_defect_Å": 1.56, "in_the_perfect_film": "O at 1.83, 1.84, 1.85 and 1.87 Å; nearest metal Zn at 3.08 Å", "moved_from_there_Å": 0.16, "initial-state_shift_in_r²SCAN_eV": -0.09, "of_which_the_change_from_the_perfect_film_eV": 0.01, "shift_with_the_hole_eV": {"r²SCAN": -0.16, "LAK": -0.17, "HSE06": -0.21}}], "other_atoms_within_4_Å": {"columns": "the atom (and its neighbours), its distance from the defect in Å, its initial-state shift in r²SCAN, and the change in that from the perfect film, in eV", "rows": ["Zn 52 (3 O and 1 H, was 4 O) 2.06 0.08 0.71", "O 149 (Ga2) 2.19 -0.64 0.02", "O 142 (Ga3) 2.70 1.10 0.46", "Ga 5 (4 O) 2.71 0.13 0.20", "O 101 (GaZn2) 2.72 -0.60 0.14", "O 157 (Ga2Zn) 2.73 -0.17 0.07", "O 110 (Ga2Zn) 2.78 -0.06 -0.09", "O 97 (Ga3) 2.92 0.04 -0.04", "O 122 (Ga2Zn) 3.04 0.29 0.17", "Ga 15 (4 O) 3.16 0.51 0.36", "O 79 (GaZn2) 3.18 -0.46 0.32", "O 158 (Ga3) 3.20 0.48 -0.09", "O 127 (Ga2Zn) 3.22 0.56 0.28", "Ga 23 (4 O) 3.41 0.56 0.18", "Zn 53 (4 O) 3.63 -0.28 0.10", "O 115 (Ga2Zn) 3.64 0.28 0.01", "Ga 29 (4 O) 3.71 -0.14 0.06", "Ga 33 (4 O) 3.72 0.17 0.54", "Ga 0 (4 O) 3.73 0.47 0.16", "Ga 28 (4 O) 3.81 -0.23 0.12", "Zn 64 (4 O) 3.84 -0.01 -0.06"]}, "initial-state_shifts_in_r²SCAN_of_the_cell's_95_O": {"mean_change_from_the_perfect_film_of_the_12_within_4_Å_eV": 0.21, "greatest_eV": {"here": 1.2, "at_the_same_sites_in_the_perfect_film": 1.01}, "number_over_+0.8_eV": {"here": 3, "at_the_same_sites_in_the_perfect_film": 1}}, "rough_addition_to_the_shifts_beside_the_defect_if_it_were_alone,_with_no_background_or_free_carriers,_as_a_point_charge_in_the_film's_calculated_static_permittivity_eV": 0.25, "mean_seconds_for_one_hole_on_16_vCPUs,_with_the_last_two_starting_from_r²SCAN's_orbitals": {"the start in PBEsol": 240, "r²SCAN": 258, "LAK": 263, "HSE06": 2318}, "run_times": ["r²SCAN ground state, with core levels and field gradients, in VASP, 2 runs (168 atoms): 587 to 762 s each on 16 vCPUs (AMD EPYC, Intel Xeon).", "single points with a core hole in r²SCAN, then LAK, then HSE06, in VASP, 2 runs (168 atoms): 2,382 to 3,779 s each on 16 vCPUs (AMD EPYC, Intel Xeon).", "LAK ground state, with core levels and field gradients, in VASP (168 atoms): 724 s on 16 vCPUs (AMD EPYC).", "HSE06 ground state, with core levels and field gradients, in VASP (168 atoms): 2,919 s on 16 vCPUs (AMD EPYC)."]}